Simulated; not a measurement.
{"material": "Cmcm HfSi₂(010) on C2/m Ni₃Sn₄(100)", "family": "joints between two conductors", "design": {"substrate": "Ni3Sn4", "film": "HfSi2", "fit": 1}, "method": "One abrupt interface between two stoichiometric slabs in vacuum, at 0 K, with the film strained to the substrate. Indices are on the axes of each space group's standard setting. Each crystal was relaxed beforehand in r²SCAN+rVV10 in VASP. The learned potential PET-MAD ranked its faces and endings, and with D3 chose the arrangement, and but for magnetic metals and some other magnets set the film's thinning and inner displacements and each slab's far face, which DFT holds as they are. r²SCAN+rVV10 in our DFT code (PAW, 480 eV, dipole correction) relaxed up to 6 Å on each side of the interface, and the same atoms of each slab alone, for up to three pairs of endings. The values are those of the pair with the highest work of separation less the cost of its two cuts, which is the potential's less what the bare slabs gain in DFT.", "check_against_measurements": {"summary": "The works were compared with published values for 30 pairs. The 6 pairs of solid elements, whose values rest on estimated surface energies, were 0.27 J/m² off (root mean square), but the 24 of a metal on a carbide, nitride or boride, mostly measured as liquid drops and then raised by 28% (the median by which the solid metals' calculated surface energies exceed their liquids' measured surface tensions), were 1.3 J/m² too high on average, and their differences hardly beat predicting none (1.15 against 1.26 J/m²). The work functions of 41 faces, nearly all of elements, were 0.31 eV off, and 0.11 eV too low on average. Works between other compounds, and the distance, are unchecked. About a fifth of the library was added after this comparison: most of its magnets, ordered alloys and semimetals, every crystal of over 24 atoms, and those with Pr, Nd or a noble gas.", "properties": {"work of separation": {"bar": "missed, with an error in a change of 1.18 J/m², against a bar of 0.45 and 1.44 for predicting no change", "least_change_taken_as_resolved": "1.45 J/m²"}, "contact potential": {"bar": "missed, with an error in a change of 0.41 eV, against a bar of 0.30 and 0.82 for predicting no change", "least_change_taken_as_resolved": "0.45 eV"}}}, "warnings": ["Nothing tests how far the two crystals would react in time, or whether this interface could be grown. Other faces, endings or oxygen contents can give very different values."], "caution": "Some of these results are doubtful; see the notes after them.", "substrate": {"formula": "Ni3Sn4", "space_group": "C2/m", "lattice_lengths_A": [12.135, 4.041, 5.201], "face": "(100)", "cells_in_the_ending": 1, "outer_planes_before_relaxing": "Ni, Sn at 0.8 Å, Sn at 2.0 Å, Ni at 2.5 Å", "on_the_relaxed_bare_face": "each element's outermost atom lies at a depth of 0.0 Å for Ni and 0.6 Å for Sn", "bare_work_function_eV": 4.34}, "film": {"formula": "HfSi2", "space_group": "Cmcm", "lattice_lengths_A": [3.649, 14.542, 3.638], "face": "(010)", "cells_in_the_ending": 1, "outer_planes_before_relaxing": "Si, Hf at 0.8 Å, Si₂ at 2.9 Å", "on_the_relaxed_bare_face": "each element's outermost atom lies at a depth of 0.0 Å for Si and 0.6 Å for Hf", "note": "The lattice lengths are the unstrained crystal's, and the bare levels the strained film's.", "bare_work_function_eV": 4.34}, "fit": "8 cells of HfSi₂(010) on 5 of Ni₃Sn₄(100), with [101] along [001], in 105.1 Å² and 166 atoms; the film is strained by +0.9% and −2.0% in the plane and +0.7% along its normal", "values": {"work_of_separation_J_per_m2": 2.96, "shortest_distance_across_A": 2.18, "contact_potential_eV": 0.0}, "standard_errors": {"work_of_separation_J_per_m2": 0.06, "contact_potential_eV": 0.54, "shortest_distance_across_A": 0.02}, "definitions": {"work_of_separation_J_per_m2": "The energy to part the interface into two relaxed slabs, with the film still strained.", "shortest_distance_across_A": "The shortest distance between an atom of the substrate and one of the film.", "contact_potential_eV": "The film's work function less the substrate's, on the bare faces that join.", "standard_errors": "Rough allowances for tied endings, a field in a slab, charge in r²SCAN's bands or a semimetal's gap on the k-mesh. They aren't statistical, and leave out the method's own error."}, "search": ["the learned potential PET-MAD, with D3's dispersion, relaxed 72 placings of 9 pairs of endings, and has a work of separation of 3.11 J/m² for this one", "Ni₃Sn₄ ends, before relaxing and in one cell of its face, in Ni, Sn at 0.8 Å, Sn at 2.0 Å, Ni at 2.5 Å", "HfSi₂ ends, before relaxing and in one cell of its face, in Si, Hf at 0.8 Å, Si₂ at 2.9 Å"], "other_endings": ["in the same DFT with HfSi₂ ending in Si₂, Hf at 2.1 Å, Si at 2.9 Å, which ranks 0.04 J/m² behind: contact potential +1.08 eV and work of separation 3.08 J/m², with a bare work function of 5.41 eV for HfSi₂ and Si–Ni nearest across (its joined cell's furthest atom, of Ni, moved 0.76 Å; less sure, for a rearranged bare slab)", "in the same DFT with HfSi₂ ending in Hf, Si at 0.8 Å, Si at 2.3 Å, which ranks 0.15 J/m² behind: contact potential +0.21 eV and work of separation 2.98 J/m², with a bare work function of 4.55 eV for HfSi₂ and Si–Ni nearest across (its joined cell's furthest atom, of Ni, moved 2.65 Å; less sure, for a rearranged joined cell and a rearranged bare slab)", "another pair of endings ties with the first, in this ranking or in the potential's alone, so its values could have come first"], "bonding": "shortest distance across 2.18 Å (Si–Ni, the film's atom first); contacts within 1.17 times their covalent radii and 0.7 Å of both atoms' shortest: Si–Ni 9.5 per nm² at 2.18–2.38 Å, Si–Sn 4.8 per nm² at 2.54–2.84 Å, Hf–Ni 6.7 per nm² at 2.68–2.92 Å, Hf–Sn 2.9 per nm² at 3.06–3.19 Å", "structure": {"cell_A": [[0.0, 5.201, 0.0], [-20.203, 0.0, 0.0], [0.0, 0.0, 38.4]], "symbols": "Sn Sn Ni Ni Sn Sn Ni Sn Sn Ni Ni Sn Sn Ni Sn Sn Ni Ni Sn Sn Ni Sn Sn Ni Ni Sn Sn Ni Sn Sn Ni Ni Sn Sn Ni Sn Sn Ni Ni Sn Sn Ni Sn Sn Ni Ni Sn Sn Ni Sn Sn Ni Ni Sn Sn Ni Sn Sn Ni Ni Sn Sn Ni Sn Sn Ni Ni Sn Sn Ni Si Hf Si Si Hf Si Si Hf Si Si Hf Si Si Hf Si Si Hf Si Si Hf Si Si Hf Si Si Hf Si Si Hf Si Si Hf Si Si Hf Si Si Hf Si Si Hf Si Si Hf Si Si Hf Si Si Hf Si Si Hf Si Si Hf Si Si Hf Si Si Hf Si Si Hf Si Si Hf Si Si Hf Si Si Hf Si Si Hf Si Si Hf Si Si Hf Si Si Hf Si Si Hf Si Si Hf Si Si Hf Si", "substrate_atoms": 70, "positions_from_the_learned_potential_A": [[-14.14, 0.59, 6.66], [-16.17, 3.58, 7.6], [-16.17, 1.03, 8.38], [-14.14, 4.71, 9.12], [-14.14, 2.15, 9.56], [-16.16, 4.99, 10.73], [-14.14, 3.62, 11.61], [-12.12, 2.22, 12.5], [-14.1, 5.11, 13.61], [-14.15, 2.53, 14.26], [-12.14, 1.0, 14.96], [-16.14, 3.71, 15.44], [-14.39, 1.25, 16.65], [-16.89, 5.16, 17.34], [-10.1, 0.59, 6.66], [-12.13, 3.58, 7.6], [-12.13, 1.03, 8.38], [-10.1, 4.71, 9.12], [-10.1, 2.15, 9.56], [-12.12, 4.99, 10.73], [-10.1, 3.62, 11.61], [-8.1, 2.21, 12.47], [-10.13, 5.1, 13.65], [-10.11, 2.51, 14.24], [-8.07, 1.03, 14.95], [-12.13, 3.57, 15.58], [-10.0, 1.3, 16.66], [-12.14, 0.03, 17.4], [-6.06, 0.59, 6.66], [-8.09, 3.58, 7.6], [-8.08, 1.03, 8.38], [-6.06, 4.71, 9.12], [-6.06, 2.15, 9.56], [-8.08, 4.99, 10.73], [-6.06, 3.62, 11.61], [-4.03, 2.23, 12.44], [-6.04, 5.13, 13.62], [-6.04, 2.55, 14.09], [-3.96, 1.05, 14.92], [-8.1, 3.64, 15.48], [-5.97, 1.59, 16.46], [-7.49, 5.08, 17.39], [-2.02, 0.59, 6.66], [-4.04, 3.58, 7.6], [-4.04, 1.03, 8.38], [-2.02, 4.71, 9.12], [-2.02, 2.15, 9.56], [-4.04, 4.99, 10.73], [-2.02, 3.62, 11.61], [-0.03, 2.23, 12.4], [-2.05, 5.15, 13.55], [-2.02, 2.56, 14.18], [-0.05, 1.06, 14.81], [-3.96, 3.66, 15.47], [-1.92, 1.26, 16.67], [-4.26, 5.17, 17.39], [-18.19, 0.59, 6.66], [-0.0, 3.58, 7.6], [-0.0, 1.03, 8.38], [-18.18, 4.71, 9.12], [-18.19, 2.15, 9.56], [-0.0, 4.99, 10.73], [-18.18, 3.62, 11.61], [-16.12, 2.22, 12.43], [-18.2, 5.18, 13.55], [-18.19, 2.61, 13.97], [-16.2, 1.05, 14.84], [-0.09, 3.72, 15.4], [-18.26, 1.77, 16.3], [-19.81, 5.2, 17.32], [-9.56, 2.48, 31.74], [-7.04, 2.48, 31.02], [-8.3, 1.18, 28.95], [-10.82, 1.18, 28.94], [-9.56, 2.47, 26.83], [-9.56, 5.08, 26.05], [-8.3, 3.77, 24.5], [-8.3, 1.17, 23.73], [-7.03, 2.5, 21.63], [-9.57, 2.5, 21.65], [-8.33, 3.77, 19.57], [-8.32, 1.18, 19.01], [-14.61, 2.48, 31.74], [-12.09, 2.48, 31.02], [-13.35, 1.18, 28.95], [-15.87, 1.18, 28.94], [-14.61, 2.47, 26.83], [-14.61, 5.08, 26.05], [-13.35, 3.77, 24.5], [-13.35, 1.17, 23.73], [-12.08, 2.49, 21.65], [-14.62, 2.47, 21.65], [-13.33, 3.73, 19.58], [-13.3, 1.12, 19.04], [-12.09, 5.08, 31.74], [-9.56, 5.08, 31.02], [-10.82, 3.78, 28.95], [-13.35, 3.78, 28.94], [-12.08, 5.07, 26.83], [-12.08, 2.47, 26.05], [-10.82, 1.17, 24.5], [-10.82, 3.77, 23.73], [-9.57, 5.08, 21.64], [-12.08, 5.07, 21.62], [-10.8, 1.22, 19.58], [-10.83, 3.74, 18.45], [-19.66, 2.48, 31.74], [-17.14, 2.48, 31.02], [-18.4, 1.18, 28.95], [-0.72, 1.18, 28.94], [-19.66, 2.47, 26.83], [-19.66, 5.08, 26.05], [-18.4, 3.77, 24.5], [-18.4, 1.17, 23.73], [-17.14, 2.47, 21.62], [-19.65, 2.48, 21.61], [-18.39, 3.72, 19.47], [-18.38, 1.12, 18.79], [-17.14, 5.08, 31.74], [-14.61, 5.08, 31.02], [-15.87, 3.78, 28.95], [-18.4, 3.78, 28.94], [-17.14, 5.07, 26.83], [-17.14, 2.47, 26.05], [-15.87, 1.17, 24.5], [-15.88, 3.77, 23.73], [-14.61, 5.05, 21.63], [-17.14, 5.04, 21.59], [-15.84, 1.16, 19.57], [-15.79, 3.69, 18.54], [-4.51, 2.48, 31.74], [-1.99, 2.48, 31.02], [-3.25, 1.18, 28.95], [-5.77, 1.18, 28.94], [-4.51, 2.47, 26.83], [-4.51, 5.08, 26.05], [-3.25, 3.77, 24.5], [-3.25, 1.17, 23.73], [-1.98, 2.49, 21.63], [-4.53, 2.49, 21.62], [-3.27, 3.76, 19.54], [-3.28, 1.16, 19.04], [-1.99, 5.08, 31.74], [-19.66, 5.08, 31.02], [-0.72, 3.78, 28.95], [-3.25, 3.78, 28.94], [-1.98, 5.07, 26.83], [-1.98, 2.47, 26.05], [-0.72, 1.17, 24.5], [-0.72, 3.77, 23.73], [-19.66, 5.05, 21.59], [-1.98, 5.07, 21.61], [-0.74, 1.19, 19.56], [-0.77, 3.72, 18.5], [-7.04, 5.08, 31.74], [-4.51, 5.08, 31.02], [-5.77, 3.78, 28.95], [-8.3, 3.78, 28.94], [-7.03, 5.07, 26.83], [-7.03, 2.47, 26.05], [-5.77, 1.17, 24.5], [-5.77, 3.77, 23.73], [-4.53, 5.1, 21.59], [-7.03, 5.09, 21.59], [-5.81, 1.23, 19.48], [-5.82, 3.73, 18.22]], "relaxed_positions_A": [[-14.14, 0.59, 6.66], [-16.17, 3.58, 7.6], [-16.17, 1.03, 8.38], [-14.14, 4.71, 9.12], [-14.14, 2.15, 9.56], [-16.16, 4.99, 10.73], [-14.14, 3.62, 11.61], [-12.13, 2.22, 12.51], [-14.12, 5.12, 13.61], [-14.17, 2.55, 14.22], [-12.17, 1.01, 14.96], [-16.14, 3.71, 15.47], [-14.39, 1.19, 16.61], [-16.84, 5.17, 17.4], [-10.1, 0.59, 6.66], [-12.13, 3.58, 7.6], [-12.13, 1.03, 8.38], [-10.1, 4.71, 9.12], [-10.1, 2.15, 9.56], [-12.12, 4.99, 10.73], [-10.1, 3.62, 11.61], [-8.1, 2.2, 12.48], [-10.14, 5.1, 13.67], [-10.11, 2.52, 14.23], [-8.08, 1.03, 14.98], [-12.16, 3.58, 15.6], [-10.05, 1.28, 16.64], [-12.13, 0.01, 17.44], [-6.06, 0.59, 6.66], [-8.09, 3.58, 7.6], [-8.08, 1.03, 8.38], [-6.06, 4.71, 9.12], [-6.06, 2.15, 9.56], [-8.08, 4.99, 10.73], [-6.06, 3.62, 11.61], [-4.04, 2.22, 12.45], [-6.04, 5.12, 13.66], [-6.06, 2.55, 14.09], [-3.95, 1.07, 14.92], [-8.13, 3.64, 15.52], [-5.95, 1.62, 16.48], [-7.42, 5.06, 17.41], [-2.02, 0.59, 6.66], [-4.04, 3.58, 7.6], [-4.04, 1.03, 8.38], [-2.02, 4.71, 9.12], [-2.02, 2.15, 9.56], [-4.04, 4.99, 10.73], [-2.02, 3.62, 11.61], [-0.02, 2.23, 12.4], [-2.04, 5.16, 13.55], [-2.01, 2.58, 14.13], [-0.04, 1.08, 14.81], [-3.94, 3.67, 15.49], [-1.89, 1.22, 16.63], [-4.26, 5.17, 17.41], [-18.19, 0.59, 6.66], [-0.0, 3.58, 7.6], [-0.0, 1.03, 8.38], [-18.18, 4.71, 9.12], [-18.19, 2.15, 9.56], [-0.0, 4.99, 10.73], [-18.18, 3.62, 11.61], [-16.13, 2.22, 12.42], [-18.2, 5.16, 13.58], [-18.18, 2.61, 13.97], [-16.19, 1.06, 14.83], [-0.09, 3.72, 15.44], [-18.25, 1.74, 16.29], [-19.83, 5.18, 17.39], [-9.56, 2.51, 31.84], [-7.03, 2.51, 31.12], [-8.29, 1.21, 29.05], [-10.82, 1.22, 29.05], [-9.55, 2.51, 26.93], [-9.55, 5.11, 26.16], [-8.29, 3.81, 24.61], [-8.29, 1.21, 23.83], [-7.03, 2.52, 21.69], [-9.56, 2.53, 21.71], [-8.32, 3.81, 19.61], [-8.32, 1.24, 18.88], [-14.61, 2.51, 31.84], [-12.08, 2.51, 31.12], [-13.34, 1.21, 29.05], [-15.87, 1.22, 29.05], [-14.6, 2.51, 26.93], [-14.6, 5.11, 26.16], [-13.34, 3.81, 24.61], [-13.34, 1.21, 23.83], [-12.08, 2.52, 21.73], [-14.61, 2.5, 21.72], [-13.33, 3.78, 19.64], [-13.29, 1.19, 19.0], [-12.08, 5.11, 31.84], [-9.56, 5.12, 31.12], [-10.82, 3.81, 29.05], [-13.34, 3.82, 29.05], [-12.08, 5.11, 26.93], [-12.08, 2.51, 26.16], [-10.82, 1.21, 24.61], [-10.82, 3.81, 23.83], [-9.56, 5.12, 21.71], [-12.08, 5.11, 21.7], [-10.78, 1.25, 19.62], [-10.85, 3.8, 18.6], [-19.66, 2.51, 31.84], [-17.13, 2.51, 31.12], [-18.39, 1.21, 29.05], [-0.72, 1.22, 29.05], [-19.65, 2.51, 26.93], [-19.65, 5.11, 26.16], [-18.39, 3.81, 24.61], [-18.39, 1.21, 23.83], [-17.13, 2.51, 21.7], [-19.65, 2.51, 21.69], [-18.38, 3.77, 19.48], [-18.37, 1.18, 18.76], [-17.13, 5.11, 31.84], [-14.61, 5.12, 31.12], [-15.87, 3.81, 29.05], [-18.39, 3.82, 29.05], [-17.13, 5.11, 26.93], [-17.13, 2.51, 26.16], [-15.87, 1.21, 24.61], [-15.87, 3.81, 23.83], [-14.61, 5.1, 21.72], [-17.13, 5.08, 21.68], [-15.81, 1.21, 19.63], [-15.8, 3.74, 18.68], [-4.51, 2.51, 31.84], [-1.98, 2.51, 31.12], [-3.24, 1.21, 29.05], [-5.77, 1.22, 29.05], [-4.5, 2.51, 26.93], [-4.5, 5.11, 26.16], [-3.24, 3.81, 24.61], [-3.24, 1.21, 23.83], [-1.98, 2.52, 21.7], [-4.52, 2.52, 21.69], [-3.26, 3.82, 19.62], [-3.27, 1.24, 18.97], [-1.98, 5.11, 31.84], [-19.66, 5.12, 31.12], [-0.72, 3.81, 29.05], [-3.24, 3.82, 29.05], [-1.98, 5.11, 26.93], [-1.98, 2.51, 26.16], [-0.72, 1.21, 24.61], [-0.72, 3.81, 23.83], [-19.65, 5.08, 21.67], [-1.98, 5.11, 21.7], [-0.75, 1.23, 19.61], [-0.76, 3.76, 18.64], [-7.03, 5.11, 31.84], [-4.51, 5.12, 31.12], [-5.77, 3.81, 29.05], [-8.29, 3.82, 29.05], [-7.03, 5.11, 26.93], [-7.03, 2.51, 26.16], [-5.77, 1.21, 24.61], [-5.77, 3.81, 23.83], [-4.51, 5.13, 21.69], [-7.04, 5.12, 21.68], [-5.8, 1.26, 19.52], [-5.78, 3.73, 18.28]], "largest_force_eV_per_A": 0.053}, "notes_on_the_results": {"warnings": ["Alone, the slab of Ni₃Sn₄ has rearranged, moving an atom of Ni by 2.5 Å. Its bare levels are that slab's, and the work is measured against it."]}, "run_times": ["structure search with the learned potential PET-MAD and D3 (166 atoms): 262 s on 16 vCPUs (Intel Xeon).", "r²SCAN+rVV10 relaxation of a slab in our DFT code, 7 runs (70 to 166 atoms): 227 to 3,608 s each on 16 vCPUs (Intel Xeon).", "r²SCAN+rVV10 single point of a slab in our DFT code, 7 runs (70 to 166 atoms): 152 to 862 s each on 16 vCPUs (Intel Xeon)."]}